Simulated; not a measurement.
{"formula": "RbScSnI6", "space_group": "P312", "property": "band gap", "method": {"name": "HSE06, without phonons or spin–orbit coupling, but for the values that name the coupling", "program": "dft", "known_error": "In our tests on 31 oxides and halides of Zn, Cd, Ga, In, Ge, Sn or Sb, HSE06's gap was nearly always narrower than the measured one, by 0.55 eV on average."}, "notes": ["HSE06's band edges were sought on its k-mesh, at points where the ground state's bands lie at or near their edges, and where its own levels pointed to a narrower gap. So a place that symmetry doesn't fix is usually taken from those bands, and is only rough.", "The change that spin–orbit coupling makes to the gap is from HSE06 made self-consistent with it.", "Coordinates of k are in the reciprocal axes of the conventional cell."], "values": {"band_gap_eV": 2.91, "gap_type": "indirect", "valence_top_at": "near k = (0.62, −0.31, 0.28)", "conduction_bottom_at": "near k = (0.34, 0.3, 0.08)", "least_direct_gap_eV": 2.97, "least_direct_gap_at": "near k = (0.62, −0.31, 0.28)", "band_gap_with_spin_orbit_eV": 2.73, "least_direct_gap_with_spin_orbit_eV": 2.78}, "structure": {"cell": {"a": 7.866, "c": 7.511}, "sites": [["Rb", "1a", 0, 0, 0], ["Sc", "1d", "1/3", "2/3", 0.5], ["Sn", "1f", "2/3", "1/3", 0.5], ["I", "6l", 0.0246, 0.3833, 0.2721]], "relaxed_in": "r²SCAN+rVV10", "starting_structure": "a calculated one from the Alexandria database"}, "ground_state": {"method": "r²SCAN+rVV10", "program": "dft", "energy_above_hull_meV_per_atom": 42, "band_gap_eV": 2.21, "band_gap_with_spin_orbit_eV": 2.06, "magnetic_order": "none"}, "run_times": {"this_property": ["HSE06 single point with band energies, 2 runs (9 atoms): 36 s (12 k-points, bands at 4 k-points) and 65 s (3×3×3 k-mesh, bands at 6 k-points) on 16 vCPUs.", "HSE06+SOC single point with band energies (9 atoms, 12 k-points, bands at 4 k-points): 4.7 min on 32 vCPUs (Intel Xeon).", "Together these used 3.0 vCPU-hours."]}}